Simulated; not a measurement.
{"formula": "Cr5MnCo6", "space_group": "Cmmm", "property": "relaxed structure and formation energy", "method": {"name": "r²SCAN", "program": "dft", "known_error": "On magnetic metals in our tests, it missed measured formation enthalpies by 0.08 eV per atom and volumes by 2% on average. Its competing phases and elements may have used any of our builds. Put on one zero, their energies agreed within 0.13 meV per atom in nine of ten, but about one magnetic run in fifty ended in another state."}, "notes": ["A learned potential took the relaxation's first steps, and DFT finished it. No distortion of lower symmetry was looked for, except any that an order of spins or orbitals brings, so the crystal may be unstable against one.", "The hull is built from a list of measured and predicted phases of these elements, in the same method. Most of those were relaxed by a learned potential and then loosely by DFT, which in a few left the potential's cell as it was.", "In our tests the cohesive energies of 22 transition metals missed by 0.4 eV per atom on average, and a compound carries its elements' errors in proportion.", "The states at the Fermi level are averaged over about 0.1 eV.", "A label such as Cr1 counts that element's sites, in the structure's order.", "Our list of phases has no other structure of this formula, so none was compared.", "r²SCAN puts the magnetic metals Cr, Fe and Co too low in energy beside many of their compounds, so one that has been made can seem unstable, most of all where that element is among its competing phases. In our tests, the formation energies of CoSb, Co₂P, Zr₂Co, HfCo₂, FeGe, FeSi and Cr₃Si lay about 0.1 to 0.2 eV per atom above measured ones, but those of Pt's alloys with Cr or Fe (CrPt₃, FePt, FePt₃ and Fe₃Pt) lay about as far below.", "r²SCAN can give a metal moments that are too large, or that the real one lacks, and can choose the wrong order."], "caution": "Some of these results are doubtful; see the notes after them.", "values": {"formation_energy_eV_per_atom": 0.131, "energy_above_hull_meV_per_atom": 168, "cohesive_energy_eV_per_atom": 3.95, "band_gap_eV": 0.0, "states_at_fermi_level_per_eV_per_atom": 0.59, "unenhanced_sommerfeld_coefficient_mJ_per_K2_per_mol_of_atoms": 1.39, "density_g_per_cm3": 8.11, "volume_Å3_per_atom": 11.41, "magnetic_order": "ferromagnetic", "kind_of_order_is_decided_in_this_method": true, "net_moment_μB_per_formula_unit": 19.19, "dimensions_of_bonding": 3, "is_polar": false, "nearest_neighbours_Å": {"Cr–Co": 2.44, "Mn–Co": 2.46}, "neighbours": {"Cr1": "8 Co at 2.45 Å, 4 Cr at 2.84 Å and 2 Mn at 2.84 Å", "Cr2": "8 Co (2 at 2.44, 4 at 2.45 and 2 at 2.46 Å) and 6 Cr (2 at 2.82 and 4 at 2.84 Å)", "Cr3": "8 Co (2 at 2.45, 4 at 2.46 and 2 at 2.48 Å), 4 Cr (2 at 2.81 and 2 at 2.84 Å) and 2 Mn at 2.85 Å", "Mn": "8 Co at 2.46 Å and 6 Cr (2 at 2.84 and 4 at 2.85 Å)", "Co1": "6 Cr (2 at 2.45, 2 at 2.46 and 2 at 2.48 Å), 2 Mn at 2.46 Å and 6 Co (1 at 2.82, 4 at 2.83 and 1 at 2.86 Å)", "Co2": "7 Cr (1 at 2.44, 4 at 2.45 and 2 at 2.46 Å), 1 Mn at 2.46 Å and 6 Co (1 at 2.81, 4 at 2.83 and 1 at 2.87 Å)"}, "lowest_mixture_of_other_formulas": [{"formula": "Cr", "share_of_atoms": 0.417}, {"formula": "Co", "share_of_atoms": 0.333}, {"formula": "MnCo2", "space_group": "Cmmm", "share_of_atoms": 0.25, "formation_energy_eV_per_atom": -0.151, "structure_is_from": "our own calculations"}], "energy_above_that_mixture_meV_per_atom": 168}, "structure": {"cell": {"a": 4.008, "b": 12.026, "c": 5.681}, "sites": [["Cr", "2a", 0, 0, 0], ["Cr", "4i", 0, 0.3327, 0], ["Cr", "4j", 0, 0.3317, 0.5], ["Mn", "2d", 0, 0, 0.5], ["Co", "4l", 0, 0.5, 0.248], ["Co", "8n", 0, 0.1666, 0.2476]], "relaxed_in": "r²SCAN", "before_relaxation": {"source": "a calculated one from the Alexandria database", "space_group": "P2/m", "cell": {"a": 4.317, "b": 4.956, "c": 6.076, "beta": 90.68}, "sites": [["Cr", "1a", 0, 0, 0], ["Cr", "2m", 0.3333, 0, 0.3354], ["Cr", "2n", 0.3295, 0.5, 0.3319], ["Mn", "1b", 0, 0.5, 0], ["Co", "2j", 0.5, 0.2514, 0], ["Co", "4o", 0.1679, 0.251, 0.667]]}}, "notes_on_the_results": {"notes": ["The crystal's relaxation moved far from the starting structure.", "The crystal's relaxation began in space group P2/m with 12 atoms in the primitive cell, and ended within 0.03 Å of the higher symmetry of space group Cmmm.", "The formation energy is relative to antiferromagnetic bcc Cr, antiferromagnetic δ-Mn (lower in r²SCAN than its usual form) and ferromagnetic fcc Co (lower in r²SCAN than its usual form)."]}, "run_times": {"relaxation_and_ground_state": ["The learned potential PET-OMat, first guess at the structure, which DFT may not use (12 atoms): 9 s on 4 vCPUs (AMD EPYC).", "r²SCAN single point (12 atoms, 72 k-points, spin-polarised): 6.2 min on 4 vCPUs (AMD EPYC).", "r²SCAN single point, 4 runs (12 atoms, 240 k-points, spin-polarised, light settings): 42 s to 6.0 min each on 16 vCPUs (AMD EPYC), summing to 15 min.", "r²SCAN relaxation, 10 runs (spin-polarised): from 27 s (12 atoms, 280 k-points, 5 steps) to 84 s (24 atoms, 150 k-points, 8 steps) on 16 vCPUs, summing to 9.0 min.", "r²SCAN single point, 92 runs (spin-polarised): from 9 s to 2.5 min (both of those: 12 atoms, 240 k-points, light settings) on 16 vCPUs, summing to 44 min.", "r²SCAN single point with band energies (12 atoms, 648 k-points, bands at 261 k-points, spin-polarised): 44 s on 16 vCPUs (AMD EPYC).", "Together these used 19 vCPU-hours."]}}